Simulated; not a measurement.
{"material": "Two layers of WGe₂N₄, antiparallel", "series": ["One layer on WGe₂N₄, antiparallel, on a common lattice: the upper layer changes", "WGe₂N₄ on one layer, antiparallel, on a common lattice: the lower layer changes", "Bilayers of one compound, of MoSi₂N₄'s type, with a centre of inversion: the compound changes"], "method": "Plane-wave PAW DFT in VASP, with static nuclei and a dipole correction, for a free-standing stack. It's relaxed in r²SCAN+rVV10 at 550 eV and 12×12 k-points, and again in each of rev-vdW-DF2, optB86b-vdW and LDA, on that method's own lattice. The lattice is the lone layer's. HSE06-D3(BJ) gives single points on the r²SCAN+rVV10 structures, at 450 eV and 6×6 k-points. Levels are generalised Kohn–Sham ones, on the mesh and the lines of symmetry, or for HSE06 on its mesh and at the main method's edges and valleys. Spin–orbit coupling is left out unless it's named, and starts with spin were tried in r²SCAN+rVV10. Each layer's type of structure is assumed, and it may never have been made in that form. The whole upper layer is shifted along the cell's long diagonal, and at each shift only its mean place in the plane is held. Each stacking keeps its symmetry, which in the hollows is threefold. Barriers and stresses are read from a Fourier series through those energies and slopes. Real bilayers switch by moving their walls, so the barrier gives no coercive field. The FFT grids are set by hand, so that compared runs share them, and VASP warns wherever one is under its accurate size.", "definitions": "In the eclipsed stacking the facing anions lie over each other, and the hollow ones are a third and two thirds of the cell's long diagonal from it. A stacking's letters are its planes' sites from the bottom, with capitals for the anions and a space between layers. Two layers are parallel if the sites run the same way from the first plane of each to its second. The binding energy is against the layers alone on the same lattice, per area of one interface, and a spacing is between the facing planes of atoms.", "known_errors": ["Against measurements, r²SCAN+rVV10's mean absolute error, as a share of their mean, is 16% for the steps of BN's and four dichalcogenides' parallel stacks of 2 to 6 layers (chiefly Wang et al., arXiv:2108.07659, and Cao et al., arXiv:2407.20303; 14 values, mostly too low; 18% in changes between like cases, with 13 of 16 the right way; mark met); 2.8% for a BN bilayer's steps up to 1.7 GPa (arXiv:2609.30491; 5 values, mostly too high; 13% in changes between like cases, with 10 of 10 the right way; mark met); 6% for the splittings at K between the layers of WSe₂ (2 values; 36% in changes between like cases, with 1 of 1 the right way; mark met); 7% for bilayers' shear modes (10 values, mostly too low; 29% in changes between like cases, with 4 of 4 the right way; mark met); 6% for their breathing modes (7 values, mostly too low; 48% in changes between like cases, with 5 of 5 the right way; mark met); 51% for a shear wall's width in WS₂ (Weston et al., arXiv:1911.12664, who don't define it; 1 value, too high; mark missed); 0.3% for hexagonal layers' lattice constants, against their bulk crystals' (11 values, mostly too high; 2.2% in changes between like cases, with 53 of 53 the right way; mark met); 1.6% for the distances between layers' middles, against their bulk crystals' (13 values, mostly too high; 3.4% in changes between like cases, with 67 of 67 the right way; mark met). The marks are our own, and were set beforehand.", "Barriers and binding energies weren't checked against measurements. In an early sample of these bilayers, the bridge's energy differs from the RPA's by 6% (40 cases, and 30% at worst) in r²SCAN+rVV10, and by 77% (40 cases, mostly above, and 124% at worst) in HSE06-D3(BJ). Neither the RPA nor HSE06-D3(BJ) has its own spacings, on which that energy depends steeply.", "The LDA has no long-range dispersion. Its binding energies in an early sample of bilayers differ from r²SCAN+rVV10's by 34% (144 cases, mostly below, and 50% at worst).", "In an early sample, Quantum ESPRESSO differs from VASP by 7% (47 cases, mostly below, and at worst −9.9 against +1.9 mV) in the step, and 11% (56 cases, mostly below, and 18% at worst) in the bridge's energy. Each such percentage is the sum of the differences' sizes over the sum of the values'. A later case can differ by more than the sample's worst.", "A Janus layer's own step differs between the codes through Quantum ESPRESSO's potentials, which were made for PBE. In one MoSSe layer its step is 11% under VASP's with PseudoDojo's and 5% over with SG15's, while harder potentials move VASP's by under 2%.", "Band edges and gaps weren't checked against measurements. These methods' gaps, HSE06's included, are usually under a free layer's quasiparticle gap."], "layers_from_the_bottom": [{"layer": "WGe₂N₄", "structure": "of MoSi₂N₄'s type", "r²SCAN+rVV10": {"own_lattice_constant_A": 2.997, "strain_percent": 0.0, "size_of_its_own_step_V": 0.0}}], "symmetry": "The pair has a centre of inversion at every shift, so no stacking has a dipole, and it isn't a sliding ferroelectric.", "lattice_constant_A": {"r²SCAN+rVV10": 2.997, "rev-vdW-DF2": 3.012, "optB86b-vdW": 3.009, "LDA": 2.982}, "binding_energy_in_the_lower_hollow_meV_per_A2": {"r²SCAN+rVV10": 31.02, "LDA": 13.95}, "stackings": {"first hollow": {"sites": "AbBcBbA BaAcAaB", "spacing_A": {"r²SCAN+rVV10": 2.761, "rev-vdW-DF2": 2.802, "optB86b-vdW": 2.781, "LDA": 2.728}, "upward_force_left_on_the_upper_layer_eV_per_A_per_cell": {"HSE06-D3(BJ)": -0.066}, "shear_mode_of_rigid_layers_per_cm": {"r²SCAN+rVV10": 20.5, "rev-vdW-DF2": 18.4, "optB86b-vdW": 18.9, "LDA": 20.3}, "breathing_mode_of_rigid_layers_per_cm": {"r²SCAN+rVV10": 28.4, "rev-vdW-DF2": 25.5, "optB86b-vdW": 26.3, "LDA": 25.6}, "gap_eV": {"r²SCAN+rVV10": 1.307, "rev-vdW-DF2": 1.205, "rev-vdW-DF2 with spin–orbit coupling": 1.179, "optB86b-vdW": 1.214, "LDA": 1.169, "HSE06": 1.651}, "valence_and_conduction_edges_against_the_vacuum_above_eV": {"r²SCAN+rVV10": [-5.254, -3.947], "rev-vdW-DF2": [-5.448, -4.244], "rev-vdW-DF2 with spin–orbit coupling": [-5.462, -4.283], "optB86b-vdW": [-5.404, -4.189], "LDA": [-5.386, -4.217], "HSE06": [-5.488, -3.837]}, "their_places": {"r²SCAN+rVV10": ["0.03 of the way from Γ to K, with 50% and 50% on the layers from the bottom", "K, with 50% and 50% on the layers from the bottom"], "rev-vdW-DF2 with spin–orbit coupling": ["0.09 of the way from Γ to K, with 50% and 50% on the layers from the bottom", "K, with 50% and 50% on the layers from the bottom"], "HSE06": ["Γ, with 50% and 50% on the layers from the bottom", "K, with 50% and 50% on the layers from the bottom"]}}, "second hollow": {"sites": "AbBcBbA CbBaBbC", "energy_over_the_first_hollow_meV_per_cell": {"r²SCAN+rVV10": 48.85, "rev-vdW-DF2": 39.73, "optB86b-vdW": 40.61, "LDA": 48.0, "HSE06-D3(BJ)": 63.79}, "spacing_A": {"r²SCAN+rVV10": 2.949, "rev-vdW-DF2": 3.009, "optB86b-vdW": 2.985, "LDA": 3.023}, "upward_force_left_on_the_upper_layer_eV_per_A_per_cell": {"HSE06-D3(BJ)": -0.037}, "shear_mode_of_rigid_layers_per_cm": {"r²SCAN+rVV10": 9.7, "rev-vdW-DF2": 8.4, "optB86b-vdW": 8.8, "LDA": 7.0}, "breathing_mode_of_rigid_layers_per_cm": {"r²SCAN+rVV10": 24.6, "rev-vdW-DF2": 21.7, "optB86b-vdW": 22.4, "LDA": 18.4}, "gap_eV": {"r²SCAN+rVV10": 1.332, "rev-vdW-DF2": 1.231, "rev-vdW-DF2 with spin–orbit coupling": 1.204, "optB86b-vdW": 1.241, "LDA": 1.209, "HSE06": 1.673}, "valence_and_conduction_edges_against_the_vacuum_above_eV": {"r²SCAN+rVV10": [-5.28, -3.948], "rev-vdW-DF2": [-5.473, -4.242], "rev-vdW-DF2 with spin–orbit coupling": [-5.486, -4.282], "optB86b-vdW": [-5.429, -4.188], "LDA": [-5.424, -4.214], "HSE06": [-5.51, -3.838]}, "their_places": {"r²SCAN+rVV10": ["0.06 of the way from Γ to K, with 50% and 50% on the layers from the bottom", "K, with 50% and 50% on the layers from the bottom"], "rev-vdW-DF2 with spin–orbit coupling": ["0.09 of the way from Γ to K, with 50% and 50% on the layers from the bottom", "K, with 50% and 50% on the layers from the bottom"], "HSE06": ["Γ, with 50% and 50% on the layers from the bottom", "K, with 50% and 50% on the layers from the bottom"]}}, "bridge": {"sites": "midway between the hollows", "energy_over_the_first_hollow_meV_per_cell": {"r²SCAN+rVV10": 42.48, "LDA": 40.0, "HSE06-D3(BJ)": 54.9}, "spacing_A": {"r²SCAN+rVV10": 2.945, "LDA": 2.988}, "upward_force_left_on_the_upper_layer_eV_per_A_per_cell": {"HSE06-D3(BJ)": -0.047}}, "eclipsed": {"sites": "AbBcBbA AcCbCcA", "energy_over_the_first_hollow_meV_per_cell": {"r²SCAN+rVV10": 104.69, "rev-vdW-DF2": 82.38, "optB86b-vdW": 87.33, "LDA": 77.38, "HSE06-D3(BJ)": 133.29}, "spacing_A": {"r²SCAN+rVV10": 3.397, "rev-vdW-DF2": 3.445, "optB86b-vdW": 3.417, "LDA": 3.557}, "upward_force_left_on_the_upper_layer_eV_per_A_per_cell": {"HSE06-D3(BJ)": -0.048}}}, "sliding_between_the_hollows": {"methods_agree_on_the_lower_hollow": "yes", "barrier_from_the_lower_hollow_meV_per_cell": {"r²SCAN+rVV10": 50.7, "LDA": 48.61}, "barrier_from_the_lower_hollow_meV_per_A2": {"r²SCAN+rVV10": 6.517, "LDA": 6.31}, "barrier_from_the_higher_hollow_meV_per_cell": {"r²SCAN+rVV10": 1.85, "LDA": 0.6}, "largest_shear_stress_out_of_the_lower_hollow_MPa": {"r²SCAN+rVV10": 1345.0, "rev-vdW-DF2": 1085.0, "optB86b-vdW": 1130.0, "LDA": 1304.0}}, "r²SCAN+rVV10_along_the_long_diagonal": {"shift_from_the_eclipsed_stacking_A": [0.0, 0.865, 1.73, 2.163, 2.596, 3.028, 3.461, 4.326], "energy_meV_per_cell": [104.69, 68.24, 0.0, 17.71, 42.48, 50.68, 48.85, 78.25], "spacing_A": [3.397, 3.116, 2.761, 2.832, 2.945, 2.999, 2.949, 3.189]}, "r²SCAN+rVV10_structure_in_the_first_hollow": {"cell_A": [[2.5955, -1.4985, 0.0], [2.5955, 1.4985, 0.0], [0.0, 0.0, 32.0]], "fractional_positions": {"N": "0.0000 0.0000 0.2277; 0.3333 0.3333 0.3043; 0.3333 0.3333 0.3806; 0.0000 0.0000 0.4569; 0.3333 0.3333 0.5431; 0.0000 0.0000 0.6194; 0.0000 0.0000 0.6957; 0.3333 0.3333 0.7723", "Ge": "0.3333 0.3333 0.2463; 0.3333 0.3333 0.4385; 0.0000 0.0000 0.5615; 0.0000 0.0000 0.7537", "W": "0.6667 0.6667 0.3424; 0.6667 0.6667 0.6576"}}, "run_times": ["r²SCAN+rVV10 relaxation in VASP, 2 runs (7 atoms): 254 to 453 s each on 8 vCPUs (AMD EPYC, Intel Xeon).", "r²SCAN+rVV10 relaxation in VASP, 4 runs (7 to 14 atoms): 189 to 1,365 s each on 16 vCPUs (AMD EPYC, Intel Xeon).", "r²SCAN+rVV10 relaxation in VASP, 6 runs (14 atoms): 684 to 1,254 s each on 32 vCPUs (AMD EPYC, Intel Xeon).", "r²SCAN+rVV10 single point and bands in VASP, 2 runs (14 atoms): 253 to 305 s each on 32 vCPUs (AMD EPYC, Intel Xeon).", "r²SCAN+rVV10 single points in VASP, 2 runs (14 atoms): 650 to 2,053 s each on 16 vCPUs (AMD EPYC).", "rev-vdW-DF2 relaxation in VASP, 5 runs (7 to 14 atoms): 109 to 710 s each on 8 vCPUs (AMD EPYC, Intel Xeon).", "rev-vdW-DF2 relaxation in VASP, 5 runs (14 atoms): 695 to 894 s each on 16 vCPUs (AMD EPYC).", "rev-vdW-DF2 single point and bands in VASP, 2 runs (14 atoms): 161 to 192 s each on 16 vCPUs (AMD EPYC).", "rev-vdW-DF2 single point and bands with spin–orbit coupling in VASP, 2 runs (14 atoms): 869 to 969 s each on 32 vCPUs (AMD EPYC).", "rev-vdW-DF2 single points in VASP, 2 runs (14 atoms): 1,006 to 1,279 s each on 8 vCPUs (AMD EPYC).", "optB86b-vdW relaxation in VASP, 5 runs (7 to 14 atoms): 113 to 597 s each on 8 vCPUs (AMD EPYC, Intel Xeon).", "optB86b-vdW relaxation in VASP, 5 runs (14 atoms): 502 to 918 s each on 16 vCPUs (AMD EPYC).", "optB86b-vdW single point and bands in VASP, 2 runs (14 atoms): 218 to 243 s each on 16 vCPUs (AMD EPYC).", "optB86b-vdW single points in VASP, 2 runs (14 atoms): 1,280 to 1,394 s each on 8 vCPUs (AMD EPYC).", "LDA relaxation in VASP, 5 runs (7 to 14 atoms): 74 to 459 s each on 8 vCPUs (AMD EPYC, Intel Xeon).", "LDA relaxation in VASP, 5 runs (14 atoms): 391 to 684 s each on 16 vCPUs (AMD EPYC, Intel Xeon).", "LDA single point and bands in VASP, 2 runs (14 atoms): 215 to 231 s each on 16 vCPUs (AMD EPYC).", "LDA single points in VASP, 2 runs (14 atoms): 853 to 1,188 s each on 8 vCPUs (AMD EPYC).", "HSE06-D3(BJ) single point in VASP, 4 runs (14 atoms): 1,130 to 2,152 s each on 32 vCPUs (AMD EPYC).", "r²SCAN+rVV10 single points with spin in VASP, 2 runs (14 atoms): 1,033 to 1,211 s each on 16 vCPUs (AMD EPYC).", "r²SCAN+rVV10 single points of the layers, together and alone, in VASP, 2 runs (14 atoms): 309 to 409 s each on 16 vCPUs (AMD EPYC, Intel Xeon)."]}